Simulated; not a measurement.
{"formula": "Co5O8", "space_group": "C2", "property": "band gap and magnetic moments under pressure", "method": {"name": "r²SCAN+U (U = 2.3 eV on Co), from cells of slightly less and more volume with the shape and atoms relaxed, at 0 K", "program": "dft", "known_error": "In our tests of r²SCAN on nine mostly stiff crystals without moments, the gap's dE/d ln V was on average 1.0 eV from the measured one and its dE/dP 7 meV per GPa, though a soft crystal's error per GPa can be many times that, and those tests say nothing of a magnet's slopes."}, "notes": ["The remaining notes are on the crystal's structure and ground state.", "In our tests on oxides, the gap in r²SCAN with a U missed measured ones by 0.5 eV on average, and was about as often too wide as too narrow.", "r²SCAN+U can choose the wrong magnetic order, or give one to a crystal that really has none.", "With a U, an order of the d orbitals can distort a crystal far more than it really does."], "caution": "Some of these results are doubtful; see the notes after them.", "structure": {"cell": {"a": 7.953, "b": 7.945, "c": 5.691, "beta": 134.31}, "sites": [["Co", "2a", 0, 0, 0], ["Co", "4c", 0.0007, 0.3803, 0.2468], ["Co", "4c", 0.2453, 0.625, 0.2454], ["O", "4c", 0.0001, 0.6181, 0.2165], ["O", "4c", 0.0007, 0.1388, 0.2792], ["O", "4c", 0.2214, 0.3629, 0.7165], ["O", "4c", 0.2207, 0.3958, 0.2125]], "relaxed_in": "r²SCAN+U (U = 2.3 eV on Co)", "starting_structure": "a calculated one from the Materials Project"}, "values": {"gap_slope_with_pressure_meV_per_GPa": null, "gap_slope_with_log_volume_eV": null, "least_direct_gap_slope_with_log_volume_eV": null, "log_moment_slope_with_log_volume": 1.0, "hydrostatic_bulk_modulus_GPa": 167}, "ground_state": {"method": "r²SCAN+U", "program": "dft", "energy_above_hull_meV_per_atom": 98, "band_gap_eV": 1.29, "magnetic_order": "antiferromagnetic"}, "notes_on_the_results": {"notes": ["With 2% less and more volume (steps of 0.02 in ln V), and the shape and atoms relaxed, in the same magnetic order, the pressure changes by +3.49 and −3.21 GPa, which is a bulk modulus of 167 GPa. Each 1% of volume changes a by 0.36%, b by 0.36% and c by 0.31%, and the angles too.", "The r²SCAN+U gap changes by −44 meV when squeezed and by −25 meV when stretched. Those make no single slope. The squeezed side alone gives a dE/d ln V of 2.18 eV and the stretched side −1.25, and neither counts as a result.", "The least direct gap changes by −30 meV when squeezed and by −17 meV when stretched. Those make no single slope. The squeezed side alone gives a dE/d ln V of 1.48 eV and the stretched side −0.86, and neither counts as a result.", "The integral of the spin density's size, which is 0.45 μB per atom, changes by −1.80% when squeezed and by +2.19% when stretched, so d ln m/d ln V is 1.00.", "The remaining notes are on the crystal's structure and ground state.", "The crystal's relaxation began in space group F-43m with 13 atoms in the primitive cell, and didn't keep that symmetry."]}, "run_times": {"this_property": ["r²SCAN+U relaxation in a fixed cell, 7 runs (26 atoms, 150 k-points, spin-polarised): from 85 s (2 steps) to 3.6 min (6 steps) on 16 vCPUs (Intel Xeon), summing to 17 min.", "r²SCAN+U single point with band energies, 3 runs (26 atoms, 150 k-points, spin-polarised): from 87 s (bands at 54 k-points) to 2.2 min (bands at 60 k-points) on 16 vCPUs (Intel Xeon), summing to 5.3 min.", "Together these used 6.0 vCPU-hours."]}}